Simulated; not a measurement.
{"material": "amorphous Ga₀.₈Al₀.₂O₁.₅ on monolayer MoTe₂", "family": "amorphous insulators on monolayer channels", "design": {"channel": "MoTe2", "host": "Ga", "guest": "Al", "share": 0.2, "nitrogen": 0}, "what": "one cell of amorphous Ga₀.₈Al₀.₂O₁.₅", "formula": "Al10Ga40O75", "method": "Quenched from the melt with the learned potential PET-MAD, which also gave the vibrations, and relaxed with its cell in r²SCAN (our DFT code). The gap with vibrations is from one snapshot, so its difference from the gap at rest is noisy. A gap is at Γ. It passes over one filled level for every 20 anions, and up to as many empty ones that are spread over fewer than ten atoms. The optical permittivity is from r²SCAN in VASP.", "check_against_measurements": {"summary": "This method failed its check, against 20 barriers for holes by photoemission on MoS₂ and WS₂ of one or more layers. A change of insulator was 1.31 eV off (root mean square), where 0.5 was allowed and predicting no change gives 1.28. The values were 1.0 eV off, and the worst, one each of TiO₂ and ZnO, 2.5 eV. Three changes of channel on silica were 0.95 eV off, against 0.57. Six conduction edges by internal photoemission were from 0.4 eV too low to 1.4 eV too high. These figures are from before hydrogen was tethered to the anions in the melt. The channel's gap, which the barrier for electrons subtracts, is unchecked, as are the density, the permittivity and the bonds.", "properties": {}}, "caveats": ["By our own rule, a cell is partly crystallised if its cations' strongest Bragg peak is over half a perfect crystal's. Glassy ones have 0.15 to 0.4 of it, and some lie between.", "The hybrid's gaps of these glasses can miss those of real films by about 2 eV either way. Silica's is 9.9 eV against a measured 8.9 (Afanas'ev and Stesmans, 2000)."], "quench_ps": 14.7, "partly_crystallised": false, "density_g_cm3": 4.647, "optical_permittivity_zz": 3.294, "gap_ev": {"r2scan": 2.75, "hse06": 3.915, "dielectric_dependent_pbe0": 5.197, "dielectric_dependent_pbe0_with_vibrations": 4.882}, "cations": {"Al": {"anions_around": 4.4, "median_bond_angstrom": 1.785}, "Ga": {"anions_around": 4.55, "median_bond_angstrom": 1.89}}, "largest_force_left_ev_angstrom": 0.031, "structure_from_learned_potential": {"lattice_angstrom": [[11.525, 0.0, 0.0], [0.0, 11.525, 0.0], [0.0, 0.0, 11.525]], "sites_fractional": [["O", 0.8053, 0.5237, 0.8689], ["O", 0.4211, 0.1894, 0.4306], ["Ga", 0.8008, 0.9568, 0.768], ["O", 0.0235, 0.1384, 0.6809], ["Ga", 0.2584, 0.4361, 0.3842], ["O", 0.8333, 0.2671, 0.6233], ["O", 0.9508, 0.8111, 0.9177], ["Ga", 0.8856, 0.6587, 0.9223], ["Al", 0.3477, 0.8661, 0.3411], ["O", 0.3562, 0.5586, 0.3285], ["O", 0.5566, 0.0092, 0.5028], ["O", 0.2925, 0.0067, 0.3031], ["Ga", 0.8179, 0.1356, 0.9951], ["Al", 0.9674, 0.9768, 0.1461], ["O", 0.8907, 0.629, 0.3101], ["Ga", 0.2631, 0.9662, 0.1334], ["O", 0.3187, 0.1202, 0.1142], ["Ga", 0.7257, 0.862, 0.0302], ["O", 0.8933, 0.8678, 0.6661], ["Al", 0.0296, 0.0805, 0.822], ["O", 0.5001, 0.2565, 0.9481], ["O", 0.3684, 0.0797, 0.8677], ["O", 0.659, 0.4716, 0.6389], ["Ga", 0.6035, 0.858, 0.4749], ["O", 0.2142, 0.5115, 0.1469], ["O", 0.9527, 0.4123, 0.2154], ["Al", 0.5835, 0.8031, 0.7916], ["O", 0.2432, 0.5777, 0.7292], ["O", 0.7101, 0.0527, 0.6746], ["O", 0.6914, 0.0562, 0.298], ["O", 0.8807, 0.0641, 0.8596], ["Ga", 0.6389, 0.5902, 0.0856], ["Ga", 0.8628, 0.783, 0.5283], ["O", 0.509, 0.1434, 0.239], ["O", 0.8318, 0.2926, 0.0412], ["O", 0.0966, 0.2938, 0.0838], ["Al", 0.986, 0.1084, 0.3932], ["Ga", 0.2846, 0.6501, 0.8771], ["O", 0.7406, 0.6995, 0.0197], ["O", 0.0518, 0.4237, 0.6408], ["Ga", 0.9763, 0.2961, 0.6817], ["O", 0.7176, 0.5331, 0.2128], ["Ga", 0.2732, 0.1677, 0.7753], ["Ga", 0.6557, 0.6329, 0.6084], ["O", 0.4925, 0.8178, 0.9296], ["O", 0.4967, 0.9329, 0.7458], ["Ga", 0.3764, 0.2435, 0.5724], ["O", 0.1122, 0.707, 0.2278], ["Ga", 0.3562, 0.4689, 0.6719], ["O", 0.4779, 0.4332, 0.7842], ["Ga", 0.6435, 0.5005, 0.8161], ["O", 0.2582, 0.3011, 0.2861], ["Ga", 0.9784, 0.3661, 0.3736], ["Ga", 0.7356, 0.3701, 0.5477], ["O", 0.1372, 0.7941, 0.6417], ["O", 0.709, 0.8695, 0.8607], ["O", 0.0951, 0.9423, 0.8195], ["O", 0.983, 0.6479, 0.7741], ["O", 0.6947, 0.33, 0.8174], ["O", 0.6678, 0.2276, 0.4897], ["O", 0.3984, 0.6262, 0.5789], ["Ga", 0.1107, 0.6207, 0.0951], ["Ga", 0.284, 0.7261, 0.6355], ["O", 0.9464, 0.115, 0.0867], ["O", 0.9607, 0.302, 0.8447], ["O", 0.5038, 0.6541, 0.1502], ["Ga", 0.4551, 0.636, 0.4264], ["Ga", 0.1225, 0.8634, 0.4956], ["O", 0.6099, 0.6018, 0.4448], ["O", 0.1013, 0.4876, 0.3937], ["O", 0.2889, 0.3117, 0.9693], ["Ga", 0.6113, 0.0493, 0.1593], ["Ga", 0.827, 0.3702, 0.9014], ["O", 0.6825, 0.0638, 0.0188], ["Ga", 0.1328, 0.135, 0.5652], ["Ga", 0.7608, 0.5712, 0.3857], ["Ga", 0.8123, 0.9607, 0.3257], ["O", 0.6087, 0.6512, 0.7687], ["O", 0.0525, 0.2384, 0.4744], ["O", 0.5945, 0.8898, 0.1311], ["O", 0.1441, 0.1693, 0.87], ["Ga", 0.0169, 0.8046, 0.7562], ["O", 0.2838, 0.9071, 0.9792], ["O", 0.3428, 0.4, 0.5203], ["Al", 0.9573, 0.2684, 0.1461], ["Ga", 0.1221, 0.8611, 0.9598], ["O", 0.7558, 0.8437, 0.4184], ["Ga", 0.8727, 0.5406, 0.1762], ["Ga", 0.4441, 0.4194, 0.9713], ["O", 0.3263, 0.7813, 0.7838], ["O", 0.1627, 0.7045, 0.9663], ["O", 0.3726, 0.5702, 0.9759], ["Ga", 0.3503, 0.1604, 0.2818], ["O", 0.1237, 0.4744, 0.8987], ["O", 0.3049, 0.3105, 0.7124], ["O", 0.504, 0.185, 0.6744], ["O", 0.8262, 0.4239, 0.4279], ["O", 0.9668, 0.9865, 0.2961], ["O", 0.2769, 0.1116, 0.6219], ["O", 0.2664, 0.8079, 0.4583], ["O", 0.0953, 0.0158, 0.4707], ["Ga", 0.5741, 0.1377, 0.3928], ["Al", 0.3726, 0.1806, 0.9859], ["Al", 0.3841, 0.9132, 0.8604], ["O", 0.858, 0.0627, 0.4683], ["Ga", 0.2435, 0.3527, 0.1292], ["O", 0.5967, 0.4856, 0.9751], ["O", 0.9576, 0.5894, 0.0519], ["O", 0.833, 0.9057, 0.1416], ["O", 0.6284, 0.7974, 0.6196], ["O", 0.4809, 0.7979, 0.3898], ["O", 0.9514, 0.2202, 0.2933], ["O", 0.8052, 0.6383, 0.5411], ["Ga", 0.115, 0.3212, 0.9269], ["Al", 0.7744, 0.1397, 0.5633], ["O", 0.3488, 0.8325, 0.1877], ["O", 0.1047, 0.934, 0.102], ["Al", 0.5554, 0.0395, 0.6554], ["Ga", 0.5466, 0.2788, 0.7977], ["Ga", 0.045, 0.6413, 0.351], ["Ga", 0.373, 0.5555, 0.1594], ["Ga", 0.4704, 0.7986, 0.0878], ["Ga", 0.0804, 0.5236, 0.7563], ["O", 0.0048, 0.7662, 0.4524], ["O", 0.4124, 0.4017, 0.1324]]}, "structure_after_r2scan": {"lattice_angstrom": [[11.927, 0.166, 0.058], [0.166, 11.255, -0.014], [0.058, -0.014, 11.338]], "sites_fractional": [["O", 0.7977, 0.5183, 0.8566], ["O", 0.4356, 0.2013, 0.4335], ["Ga", 0.8061, 0.9373, 0.7798], ["O", 0.0334, 0.129, 0.6777], ["Ga", 0.2533, 0.4428, 0.387], ["O", 0.8392, 0.2653, 0.6318], ["O", 0.8941, 0.8172, 0.8846], ["Ga", 0.8662, 0.6562, 0.9094], ["Al", 0.3526, 0.8703, 0.3533], ["O", 0.3525, 0.5641, 0.333], ["O", 0.5632, 0.0095, 0.4995], ["O", 0.3035, 0.0165, 0.3166], ["Ga", 0.8208, 0.1326, 0.9944], ["Al", 0.9722, 0.9673, 0.1442], ["O", 0.8848, 0.6332, 0.3061], ["Ga", 0.2683, 0.9742, 0.148], ["O", 0.3268, 0.1251, 0.1198], ["Ga", 0.7241, 0.863, 0.029], ["O", 0.897, 0.867, 0.6559], ["Al", 0.024, 0.0839, 0.8245], ["O", 0.4949, 0.2553, 0.9496], ["O", 0.3641, 0.0815, 0.8643], ["O", 0.6613, 0.4686, 0.6401], ["Ga", 0.6083, 0.8542, 0.4705], ["O", 0.2126, 0.5128, 0.148], ["O", 0.95, 0.4153, 0.2101], ["Al", 0.5812, 0.8047, 0.7927], ["O", 0.2444, 0.5803, 0.7371], ["O", 0.7128, 0.0437, 0.6803], ["O", 0.6978, 0.0626, 0.2939], ["O", 0.878, 0.0675, 0.8524], ["Ga", 0.6338, 0.5888, 0.0926], ["Ga", 0.8648, 0.7811, 0.5205], ["O", 0.5152, 0.151, 0.2402], ["O", 0.8378, 0.2929, 0.0375], ["O", 0.0984, 0.2879, 0.0901], ["Al", 0.9781, 0.1013, 0.3944], ["Ga", 0.289, 0.6623, 0.8769], ["O", 0.7315, 0.6956, 0.0228], ["O", 0.0782, 0.4137, 0.6545], ["Ga", 0.9854, 0.2928, 0.6671], ["O", 0.7191, 0.5303, 0.2151], ["Ga", 0.2663, 0.1699, 0.7731], ["Ga", 0.6604, 0.6326, 0.6097], ["O", 0.4874, 0.814, 0.9299], ["O", 0.495, 0.9326, 0.7421], ["Ga", 0.3802, 0.2448, 0.5765], ["O", 0.0876, 0.7018, 0.1976], ["Ga", 0.3577, 0.4731, 0.6753], ["O", 0.4801, 0.4357, 0.7866], ["Ga", 0.641, 0.496, 0.8174], ["O", 0.26, 0.3029, 0.2918], ["Ga", 0.9785, 0.3676, 0.3695], ["Ga", 0.7424, 0.3667, 0.5493], ["O", 0.1325, 0.7955, 0.6447], ["O", 0.6887, 0.8805, 0.8651], ["O", 0.0801, 0.9353, 0.8368], ["O", 0.9857, 0.6423, 0.7776], ["O", 0.6912, 0.3208, 0.8234], ["O", 0.6764, 0.2254, 0.4969], ["O", 0.397, 0.6268, 0.5845], ["Ga", 0.1015, 0.6006, 0.0664], ["Ga", 0.2813, 0.7353, 0.6316], ["O", 0.9497, 0.1078, 0.0801], ["O", 0.9677, 0.2998, 0.8399], ["O", 0.4999, 0.6521, 0.1567], ["Ga", 0.4579, 0.6314, 0.4304], ["Ga", 0.1162, 0.8596, 0.495], ["O", 0.6103, 0.6012, 0.4452], ["O", 0.0979, 0.4898, 0.3889], ["O", 0.2817, 0.3108, 0.9687], ["Ga", 0.6135, 0.0553, 0.1583], ["Ga", 0.8289, 0.3618, 0.8889], ["O", 0.6904, 0.0639, 0.0206], ["Ga", 0.1359, 0.1349, 0.5559], ["Ga", 0.7606, 0.5698, 0.3827], ["Ga", 0.8104, 0.9533, 0.3122], ["O", 0.6084, 0.6509, 0.7708], ["O", 0.0388, 0.2451, 0.485], ["O", 0.5933, 0.8924, 0.1322], ["O", 0.1429, 0.1633, 0.8706], ["Ga", 0.0107, 0.8018, 0.7583], ["O", 0.2978, 0.9119, 0.9883], ["O", 0.3328, 0.4033, 0.5239], ["Al", 0.9594, 0.2658, 0.1426], ["Ga", 0.1518, 0.8736, 0.9653], ["O", 0.755, 0.8381, 0.41], ["Ga", 0.8679, 0.5468, 0.1679], ["Ga", 0.4473, 0.4237, 0.9726], ["O", 0.3205, 0.795, 0.7812], ["O", 0.1562, 0.7116, 0.9525], ["O", 0.369, 0.5772, 0.9798], ["Ga", 0.3635, 0.1697, 0.2879], ["O", 0.1171, 0.4799, 0.92], ["O", 0.3178, 0.3117, 0.7221], ["O", 0.5076, 0.1822, 0.6738], ["O", 0.8306, 0.4212, 0.4281], ["O", 0.9617, 0.9769, 0.2958], ["O", 0.2752, 0.1183, 0.6144], ["O", 0.2651, 0.8117, 0.4666], ["O", 0.0973, 0.0161, 0.459], ["Ga", 0.5838, 0.1429, 0.3954], ["Al", 0.3709, 0.183, 0.9847], ["Al", 0.3891, 0.9178, 0.8585], ["O", 0.8585, 0.0576, 0.4719], ["Ga", 0.2425, 0.3505, 0.1308], ["O", 0.593, 0.4856, 0.9789], ["O", 0.9448, 0.5919, 0.0371], ["O", 0.8367, 0.9009, 0.1378], ["O", 0.6332, 0.7996, 0.6198], ["O", 0.4796, 0.798, 0.3997], ["O", 0.9587, 0.2164, 0.2912], ["O", 0.804, 0.6363, 0.5389], ["Ga", 0.1129, 0.3179, 0.9316], ["Al", 0.7794, 0.1337, 0.5745], ["O", 0.3514, 0.8342, 0.1975], ["O", 0.1157, 0.9412, 0.1098], ["Al", 0.5655, 0.0353, 0.6552], ["Ga", 0.5475, 0.2747, 0.7985], ["Ga", 0.0379, 0.6412, 0.3324], ["Ga", 0.3662, 0.5592, 0.1613], ["Ga", 0.4717, 0.8016, 0.0924], ["Ga", 0.0912, 0.5241, 0.7664], ["O", 0.0063, 0.762, 0.4465], ["O", 0.408, 0.4012, 0.1326]]}, "run_times": ["r²SCAN and HSE06 on the channel in our DFT code, 2 runs (3 to 12 atoms): 17 to 235 s each on 16 vCPUs (AMD EPYC, Intel Xeon).", "melt, quench and vibrations of the glass with PET-MAD, 6 runs (125 atoms): 2,249 to 2,821 s each on 4 vCPUs (AMD EPYC).", "r²SCAN relaxation of the glass in our DFT code, 6 runs (125 atoms): 115 to 425 s each on 16 vCPUs (AMD EPYC, Intel Xeon).", "levels of the glass in our DFT code, once with HSE06 and twice with dielectric-dependent PBE0, 6 runs (125 atoms): 427 to 849 s each on 16 vCPUs (AMD EPYC, Intel Xeon).", "melt and quench of the film with PET-MAD, 16 runs (187 atoms): 1,332 to 4,235 s each on 4 vCPUs (AMD EPYC, Intel Xeon).", "relaxation of the sheet on the film with PET-MAD and D3, 16 runs (223 atoms): 534 to 2,017 s each on 4 vCPUs (AMD EPYC).", "r²SCAN+rVV10 relaxation of the stack in our DFT code, 16 runs (223 atoms): 117 to 391 s each on 16 vCPUs (AMD EPYC, Intel Xeon)."]}